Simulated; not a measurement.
{"formula": "Mg4ZrN4", "space_group": "P-1", "property": "point defect", "of": {"defect": "Mg on Zr's site"}, "method": {"name": "r²SCAN supercell at one k-point, searched from several starting structures in PBEsol, corrected for its size, and set against HSE06's band edges", "program": "VASP 6.6.1, with our DFT code for the band edges and the permittivity, and pydefect 0.10.1 for the correction"}, "notes": ["Charges from +4 to −2 were calculated, in a supercell of 72 atoms whose images lie 10.4 Å apart. There, at one mean-value k-point, away from Γ, VASP relaxed 27 defect structures with PBEsol, and then, with r²SCAN, the best at each charge that the defect held. A relaxation stops, often at its first step in the second functional, once it is predicted to gain under 4 meV more in the first or 8 meV in the second, and that gain is counted. One that runs out of steps may have up to 50 meV left. The size correction (after Kumagai and Oba) uses a static permittivity of 12.3 to 16.7 by axis.", "Aligned by the mean electrostatic potential, HSE06's valence-band top lies 0.59 eV below r²SCAN's, and its conduction-band bottom 0.04 eV below r²SCAN's, whose gap is 1.85 eV with the supercell's settings. Unless it is said below, a deep level stays put while those edges move, so its depth changes by that edge's shift.", "Each charge's spin was chosen at a k-point that splits degenerate levels, and in PBEsol unless another came close there, so a higher one may be the true one. Only the nearest neighbours are listed, so longer bonds may be left out. HSE06 often makes so wide a gap too narrow, by a few tenths of an eV or, in the widest, by over 2 eV, so levels may lie further from one edge or both than is given, and one just inside the true gap may be missed. The edges' error also passes into the formation energies of charged states, and of those with a shallow or localised carrier.", "The remaining notes are on the crystal's structure and ground state.", "The gap in r²SCAN is typically 20 to 30% too narrow, by our tests."], "caution": "Some of these results are doubtful; see the notes after them.", "structure": {"cell": {"a": 5.596, "b": 5.639, "c": 8.385, "alpha": 70.53, "beta": 81.18, "gamma": 67.37}, "sites": [["Mg", "2i", 0.2175, 0.3341, 0.2824], ["Mg", "2i", 0.2402, 0.5535, 0.9287], ["Mg", "2i", 0.2445, 0.9963, 0.0808], ["Mg", "2i", 0.2572, 0.7359, 0.5003], ["Zr", "2i", 0.2306, 0.1092, 0.7172], ["N", "2i", 0.0056, 0.0846, 0.3043], ["N", "2i", 0.0219, 0.3168, 0.8826], ["N", "2i", 0.3465, 0.3388, 0.4947], ["N", "2i", 0.4952, 0.8009, 0.8993]], "relaxed_in": "r²SCAN", "starting_structure": "a calculated one from the Materials Project"}, "values": {"host_band_gap_eV": 2.41, "stable_charges": null, "transition_levels": [{"charges": "0/-1", "above_valence_band_eV": null, "below_conduction_band_eV": null}, {"charges": "-1/-2", "above_valence_band_eV": 1.4, "below_conduction_band_eV": 1.01}], "formation_energy_with_fermi_level_at_valence_band_top_eV": {"0": null, "-1": 3.36, "-2": 4.76}, "formation_energy_with_fermi_level_in_mid_gap_eV": 2.16, "growth_for_these_energies": {"favours_the_defect": "most", "chemical_potentials_from_elements_at_0_K_eV": {"Mg": -0.85, "Zr": -3.53}, "in_equilibrium_with": ["the phases into which the crystal would decompose, in its place", "N₂ gas at 1000 K and 1 bar", "solid Mg₃N₂ from the Materials Project", "solid MgZrN₂ from the Materials Project"]}, "opposite_growth": {"chemical_potentials_from_elements_at_0_K_eV": {"Mg": 0.0, "Zr": -1.83}, "in_equilibrium_with": ["the phases into which the crystal would decompose, in its place", "elemental Mg", "solid Mg₃N₂ from the Materials Project", "solid MgZrN₂ from the Materials Project"], "adds_to_formation_energy_eV": 0.85}, "unpaired_electrons": {"-1": 1, "-2": 0}}, "ground_state": {"method": "r²SCAN", "program": "our DFT code", "energy_above_hull_meV_per_atom": 115, "magnetic_order": "none"}, "notes_on_the_results": {"notes": ["The level (0/−1) isn't given: a further hole may well be held like the one before it, but this method can't show how deeply. Whatever that state's energy, the charges +1 and −1 cross 0.70 eV above the valence-band top and 1.71 eV below the conduction-band bottom, so the acceptor level is at least that deep.", "At a charge of −2, it has 4 N at 2.05 to 2.20 Å, where Zr had 4 N at 2.05 to 2.12 Å. At a charge of −1, with one unpaired electron and 83% of the atoms' spin on two N, it has 4 N at 2.04 to 2.14 Å, where Zr had 4 N at 2.05 to 2.12 Å. At a charge of +2, with two unpaired electrons and 82% of the atoms' spin on two N, it has 4 N at 1.93 to 2.24 Å, where Zr had 4 N at 2.05 to 2.12 Å, and lies 0.4 Å off the site, and one N atom has moved 1.8 Å off its site, and two N have formed a bond of 1.32 Å. At a charge of +3, with three unpaired electrons and 85% of the atoms' spin on four N, it has 4 N at 1.98 to 2.24 Å, where Zr had 4 N at 2.05 to 2.12 Å, and lies 0.4 Å off the site, and one N atom has moved 1.7 Å off its site, and two N have formed a bond of 1.32 Å.", "These energies put the crystal 115 meV per atom above its competing phases of other formulas, so it is taken as level with them, which narrows the chemical potentials' range or fixes them.", "The following capture's numbers are only for information, and aren't settled, since the energy of one of its two charges isn't. At a charge of +2 the defect can capture an electron from the conduction-band bottom, which frees 1.29 eV. The atoms then move, by 1.6 amu^½ Å in mass-weighted distance, and give 0.83 eV to phonons, so the emission peaks at 0.46 eV. Of that relaxation, 0.25 eV is the correction for the cell's size, mostly for the ions' polarisation beyond it. The motion and its forces are only those within the cell. By the forces that set off that motion, the phonons' mean energy is 86 meV, and so the Huang–Rhys factor is 9.6. That makes the band 0.63 eV wide at half its height in the cold, and 0.65 eV at 300 K. The two states' parabolas cross 0.06 eV up, which is the classical barrier to capture without light. Any error in HSE06's gap passes into these energies. This capture is at the level (+2/+1), 1.12 eV above the valence-band top and 1.29 eV below the conduction-band bottom. That isn't among the levels above, since the state at a charge of +1 misses being stable by 0.28 eV where it comes nearest. In that state, with one unpaired electron and 81% of the atoms' spin on two N, it has 4 N at 1.97 to 2.11 Å, where Zr had 4 N at 2.05 to 2.12 Å, and lies 0.3 Å off the site, and one N atom has moved 1.8 Å off its site, and two N have formed a bond of 1.46 Å.", "These further numbers aren't settled. By r²SCAN's own states, at +4, +3, +2, +1, 0, −1 and −2, (0/−1) lies 0.02 eV inside the valence band, and (+2/−1) lies 0.84 eV above the valence-band top.", "Whether a charge more positive than 0 is stable isn't known, since that turns on an energy that this method can't give.", "These numbers aren't settled, and are only for information. The charges that came out stable are +3, +2, −1 and −2. With the Fermi level at the valence-band top, the formation energy came out at 1.13 eV at a charge of +4, 0.52 eV at +3, 0.85 eV at +2, 1.97 eV at +1 and 3.21 eV or less at 0. A bound isn't a run's energy, but that of the next charge with a weakly bound carrier added. Counted from the valence-band top, the runs put the level (+3/+2) at 0.33 eV and the level (+2/−1) at 0.84 eV.", "N₂ is taken as no richer than at 1000 K and 1 bar, and all else is at 0 K. With the Fermi level less than 0.03 eV below the conduction-band bottom its energy is below zero, so it would form until it had pushed the Fermi level back. No growth is in equilibrium with so unstable a crystal. Its own atoms' chemical potentials are on average 0.12 eV higher than those that are used, and one element's may be many times that, which would shift the formation energies, but not the levels."], "on_the_method": {"known_error": "This sort of defect wasn't checked systematically, but donors' levels deeper than 0.1 eV were 0.4 eV from measured ones on average, and anion vacancies' 0.6 eV; formation energies were 0.5 eV off for Schottky and Frenkel pairs, nearly all in halides, and a like calculation of neutral oxygen vacancies was 0.8 eV off."}}, "run_times": {"this_property": ["Our DFT code, r²SCAN single point (18 atoms, 48 k-points): 8 s on 4 vCPUs (AMD EPYC 9R45).", "Our DFT code, HSE06 single point with band energies (18 atoms, 48 k-points, bands at 2 k-points): 1.9 min on 16 vCPUs (AMD EPYC).", "Our DFT code, r²SCAN single point with band energies (18 atoms, 90 k-points, bands at 4 k-points): 8 s on 16 vCPUs (AMD EPYC).", "Our DFT code, r²SCAN DFPT Γ-point phonons, permittivity and Born charges with their ground state (18 atoms, 75 k-points, further k-points of its own for the field's response): 71 s on 16 vCPUs (AMD EPYC).", "pydefect, finite-size charge corrections, 37 runs: 2 to 3 s each on 4 vCPUs, summing to 81 s.", "Its runs, timed or not, include those on the perfect crystal, and any on an element, but not those behind its hull of competing phases."]}}